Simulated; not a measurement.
{"formula": "Y3Sc4Ga4", "space_group": "Immm", "property": "relaxed structure and formation energy", "method": {"name": "r²SCAN", "program": "dft", "known_error": "On alloys and other crystals with few anions or none in our tests, it missed measured formation enthalpies by 0.05 eV per atom and volumes by 1.5% on average. Its competing phases and elements may have used any of our builds. Put on one zero, their energies agreed within 0.13 meV per atom in nine of ten, but about one magnetic run in fifty ended in another state."}, "notes": ["The hull is built from a list of measured and predicted phases of these elements, in the same method. Most of those were relaxed by a learned potential and then loosely by DFT, which in a few left the potential's cell as it was.", "In our tests the cohesive energies of 22 transition metals missed by 0.4 eV per atom on average, and a compound carries its elements' errors in proportion.", "The states at the Fermi level are averaged over about 0.1 eV.", "A label such as Y1 counts that element's sites, in the structure's order.", "The formation energy is relative to hcp Y (ferromagnetic in r²SCAN, unlike the real metal; the moments lower that metal by about 40 meV per Y atom), hcp Sc (ferromagnetic in r²SCAN, unlike the real metal; the moments lower that metal by about 40 meV per Sc atom) and α-Ga.", "Our list of phases has no other structure of this formula, so none was compared.", "r²SCAN can give a metal moments that are too large, or that the real one lacks, and can choose the wrong order."], "caution": "Some of these results are doubtful; see the notes after them.", "values": {"formation_energy_eV_per_atom": -0.514, "energy_above_hull_meV_per_atom": 99, "cohesive_energy_eV_per_atom": 4.13, "band_gap_eV": 0.0, "states_at_fermi_level_per_eV_per_atom": 0.48, "unenhanced_sommerfeld_coefficient_mJ_per_K2_per_mol_of_atoms": 1.13, "density_g_per_cm3": 4.69, "volume_Å3_per_atom": 23.35, "magnetic_order": "antiferromagnetic", "kind_of_order_is_decided_in_this_method": false, "net_moment_μB_per_formula_unit": 0.0, "dimensions_of_bonding": 3, "is_polar": false, "nearest_neighbours_Å": {"Ga–Ga": 2.71, "Sc–Ga": 2.77, "Y–Ga": 3.15}, "neighbours": {"Y1": "6 Ga (2 at 3.20 and 4 at 3.28 Å) [octahedron]", "Y2": "6 Ga (4 at 3.15 and 2 at 3.52 Å), 6 Sc (4 at 3.28 and 2 at 3.59 Å) and 1 Y at 3.45 Å", "Sc": "4 Ga (1 at 2.77, 2 at 2.79 and 1 at 2.83 Å), 3 Sc (1 at 3.06 and 2 at 3.32 Å) and 3 Y (2 at 3.28 and 1 at 3.59 Å)", "Ga1": "1 Ga at 2.71 Å, 2 Sc at 2.77 Å and 6 Y (4 at 3.15 and 2 at 3.28 Å)", "Ga2": "6 Sc (4 at 2.79 and 2 at 2.83 Å) and 3 Y (1 at 3.20 and 2 at 3.52 Å)"}, "lowest_mixture_of_other_formulas": [{"formula": "YScGa", "space_group": "Pnma", "share_of_atoms": 0.682, "formation_energy_eV_per_atom": -0.575, "structure_is_by_analogy": true}, {"formula": "Y2Sc3Ga4", "space_group": "P2_1/c", "share_of_atoms": 0.204, "formation_energy_eV_per_atom": -0.721, "structure_is_from": "Alexandria"}, {"formula": "Sc3Ga2", "space_group": "I4/mcm", "share_of_atoms": 0.114, "formation_energy_eV_per_atom": -0.643, "structure_is_from": "the Materials Project"}], "energy_above_that_mixture_meV_per_atom": 99}, "structure": {"cell": {"a": 4.527, "b": 7.45, "c": 15.232}, "sites": [["Y", "2a", 0, 0, 0], ["Y", "4j", 0.5, 0, 0.3868], ["Sc", "8l", 0, 0.2949, 0.3268], ["Ga", "4h", 0, 0.1819, 0.5], ["Ga", "4i", 0, 0, 0.21]], "relaxed_in": "r²SCAN", "before_relaxation": {"source": "a calculated one from the Alexandria database", "space_group": "Immm", "cell": {"a": 4.67, "b": 7.121, "c": 15.395}, "sites": [["Y", "2a", 0, 0, 0], ["Y", "4j", 0.5, 0, 0.3884], ["Sc", "8l", 0, 0.2896, 0.325], ["Ga", "4h", 0, 0.1897, 0.5], ["Ga", "4i", 0, 0, 0.1992]]}}, "notes_on_the_results": {"notes": ["DFT reaches this structure both by itself and after a learned potential has taken the relaxation's first steps. No distortion of lower symmetry was looked for, except any that an order of spins or orbitals brings, so the crystal may be unstable against one.", "The magnetic order is undecided, since the lowest states are too close to rank with confidence."]}, "run_times": {"relaxation_and_ground_state": ["The learned potential PET-MAD, first guess at the structure, which DFT may not use (11 atoms): 15 s on 4 vCPUs (AMD EPYC).", "r²SCAN single point, 3 runs (11 atoms): from 16 s (200 k-points, light settings) to 27 s (48 k-points, spin-polarised) on 4 vCPUs (Intel Xeon), summing to 64 s.", "r²SCAN single point, 23 runs (spin-polarised): from 10 s (11 atoms, 200 k-points, light settings) to 4.6 min (44 atoms, 72 k-points, light settings) on 16 vCPUs (Intel Xeon), summing to 25 min.", "r²SCAN relaxation, 3 runs (spin-polarised, 5 steps): from 25 s (11 atoms, 60 k-points) to 4.3 min (22 atoms, 216 k-points) on 16 vCPUs (Intel Xeon), summing to 5.2 min.", "r²SCAN single point with band energies (22 atoms, 216 k-points, bands at 118 k-points, spin-polarised): 1.7 min on 16 vCPUs (Intel Xeon).", "Together these used 8.7 vCPU-hours."]}}